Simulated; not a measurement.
{"formula": "BaSr3Mn4O12", "space_group": "P-6m2", "property": "electronic permittivity and Born charges", "method": {"name": "HSE06 perturbation theory, with the ions held, on the structure from r²SCAN+U (U = 1.7 eV on Mn), in its magnetic order", "program": "dft", "known_error": "In our tests of HSE06 on 15 magnetic insulators, beside four in which it gave no value or didn't finish, the electronic permittivity was typically 6% from the measured one, and no crystal's mean error was much over 10%, except in two compounds of Eu, whose values were 20 and 51% too high."}, "notes": ["The indices and the reflectance, at normal incidence, hold well below the gap and above the vibrations, and the polarisability is by Clausius and Mossotti's relation. A single permittivity is a mean over directions, and the single index and the reflectance follow from the mean electronic permittivity. The principal indices are listed lowest first, and the birefringence is their spread.", "Tensors have x along a and y in the plane of a and b, and a Born tensor is that of the atom at its site's listed position, with a row for each direction of the field. An element's sites are numbered in the structure's order.", "The structure's stability wasn't tested in HSE06.", "The remaining notes are on the crystal's structure and ground state.", "In our tests on oxides, the gap in r²SCAN with a U missed measured ones by 0.5 eV on average, and was about as often too wide as too narrow.", "r²SCAN+U can choose the wrong magnetic order, or give one to a crystal that really has none."], "values": {"electronic_permittivity": 5.35, "refractive_index": 2.31, "principal_refractive_indices": [2.208, 2.208, 2.512], "birefringence": 0.304, "reflectance_below_the_gap": 0.157, "electronic_polarisability_Å3_per_formula_unit": 33.8, "electronic_permittivity_tensor": [[4.87, 0, 0], [0, 4.87, 0], [0, 0, 6.31]], "born_charges_e": [{"site": "Ba", "mean": 2.7, "tensor": [[2.72, 0, 0], [0, 2.72, 0], [0, 0, 2.65]]}, {"site": "Sr1", "mean": 2.52, "tensor": [[2.5, 0, 0], [0, 2.5, 0], [0, 0, 2.56]]}, {"site": "Sr2", "mean": 2.94, "tensor": [[3.08, 0, 0], [0, 3.08, 0], [0, 0, 2.65]]}, {"site": "Mn1", "mean": 4.73, "tensor": [[4.02, 0, 0], [0, 4.02, 0], [0, 0, 6.14]]}, {"site": "Mn2", "mean": 4.7, "tensor": [[3.91, 0, 0], [0, 3.91, 0], [0, 0, 6.28]]}, {"site": "O1", "mean": -2.12, "tensor": [[-2.05, 0.37, 0], [0.37, -1.63, 0], [0, 0, -2.69]]}, {"site": "O2", "mean": -2.21, "tensor": [[-2.19, 0.54, 0], [0.54, -1.57, 0], [0, 0, -2.86]]}, {"site": "O3", "mean": -2.83, "tensor": [[-3.38, 1.21, 1.51], [1.21, -1.98, -0.87], [1.94, -1.12, -3.11]]}]}, "structure": {"cell": {"a": 5.499, "c": 9.136}, "sites": [["Ba", "1a", 0, 0, 0], ["Sr", "1d", "1/3", "2/3", 0.5], ["Sr", "2i", "2/3", "1/3", 0.2611], ["Mn", "2g", 0, 0, 0.3635], ["Mn", "2h", "1/3", "2/3", 0.1377], ["O", "3j", 0.4827, 0.5173, 0], ["O", "3k", 0.8486, 0.1514, 0.5], ["O", "6n", 0.1684, 0.8316, 0.2546]], "relaxed_in": "r²SCAN+U (U = 1.7 eV on Mn)", "starting_structure": "a calculated one from the Materials Project"}, "ground_state": {"method": "r²SCAN+U", "program": "dft", "energy_above_hull_meV_per_atom": 15, "magnetic_order": "antiferromagnetic"}, "run_times": {"this_property": ["HSE06 single point (20 atoms, 32 k-points, spin-polarised): 43 s on 16 vCPUs (AMD EPYC).", "HSE06 DFPT permittivity and Born charges with their ground state (20 atoms, 32 k-points, further k-points of its own for the field's response, spin-polarised): 12 min on 32 vCPUs (Intel Xeon).", "Together these used 6.6 vCPU-hours."]}}